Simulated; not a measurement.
{"formula": "CrNiRuRh", "space_group": "Pmmm", "property": "relaxed structure and formation energy", "method": {"name": "r²SCAN", "program": "dft", "known_error": "On magnetic metals in our tests, it missed measured formation enthalpies by 0.08 eV per atom and volumes by 2% on average. Its competing phases and elements may have used any of our builds. Put on one zero, their energies agreed within 0.13 meV per atom in nine of ten, but about one magnetic run in fifty ended in another state."}, "notes": ["A learned potential took the relaxation's first steps, and DFT finished it. No distortion of lower symmetry was looked for, except any that an order of spins or orbitals brings, so the crystal may be unstable against one.", "The hull is built from a list of measured and predicted phases of these elements, in the same method. Most of those were relaxed by a learned potential and then loosely by DFT, which in a few left the potential's cell as it was.", "In our tests the cohesive energies of 22 transition metals missed by 0.4 eV per atom on average, and a compound carries its elements' errors in proportion.", "The states at the Fermi level are averaged over about 0.1 eV.", "Our list of phases has no other structure of this formula, so none was compared.", "r²SCAN puts the magnetic metals Cr, Fe and Co too low in energy beside many of their compounds, so one that has been made can seem unstable, most of all where that element is among its competing phases. In our tests, the formation energies of CoSb, Co₂P, Zr₂Co, HfCo₂, FeGe, FeSi and Cr₃Si lay about 0.1 to 0.2 eV per atom above measured ones, but those of Pt's alloys with Cr or Fe (CrPt₃, FePt, FePt₃ and Fe₃Pt) lay about as far below.", "The calculation leaves out spin–orbit coupling, which is strong on Ru, and can change or remove the moments, and with them the order and any gap.", "r²SCAN can give a metal moments that are too large, or that the real one lacks, and can choose the wrong order."], "structure": {"cell": {"a": 3.653, "b": 3.735, "c": 3.78}, "sites": [["Cr", "1a", 0, 0, 0], ["Ni", "1g", 0, 0.5, 0.5], ["Ru", "1f", 0.5, 0.5, 0], ["Rh", "1d", 0.5, 0, 0.5]], "relaxed_in": "r²SCAN", "before_relaxation": {"source": "a calculated one from the Alexandria database", "space_group": "Pmmm", "cell": {"a": 3.595, "b": 3.731, "c": 3.829}, "sites": [["Cr", "1a", 0, 0, 0], ["Ni", "1g", 0, 0.5, 0.5], ["Ru", "1f", 0.5, 0.5, 0], ["Rh", "1d", 0.5, 0, 0.5]]}}, "values": {"formation_energy_eV_per_atom": 0.008, "energy_above_hull_meV_per_atom": 83, "cohesive_energy_eV_per_atom": 4.96, "band_gap_eV": 0.0, "states_at_fermi_level_per_eV_per_atom": 0.84, "unenhanced_sommerfeld_coefficient_mJ_per_K2_per_mol_of_atoms": 1.97, "density_g_per_cm3": 10.13, "volume_Å3_per_atom": 12.9, "magnetic_order": "ferrimagnetic", "kind_of_order_is_decided_in_this_method": true, "net_moment_μB_per_formula_unit": 0.19, "dimensions_of_bonding": 3, "is_polar": false, "nearest_neighbours_Å": {"Cr–Ru": 2.61, "Ni–Rh": 2.61}, "neighbours": {"Cr": "4 Ru at 2.61 Å, 4 Rh at 2.63 Å and 4 Ni at 2.66 Å [cuboctahedron]", "Ni": "4 Rh at 2.61 Å, 4 Ru at 2.63 Å and 4 Cr at 2.66 Å [cuboctahedron]", "Ru": "4 Cr at 2.61 Å, 4 Ni at 2.63 Å and 4 Rh at 2.66 Å [cuboctahedron]", "Rh": "4 Ni at 2.61 Å, 4 Cr at 2.63 Å and 4 Ru at 2.66 Å [cuboctahedron]"}, "shortest_distances_of_other_pairs_Å": {"Cr–Cr": 3.65, "Ni–Ni": 3.65, "Ru–Ru": 3.65, "Rh–Rh": 3.65}, "lowest_mixture_of_other_formulas": [{"formula": "CrRh", "space_group": "P4/mmm", "share_of_atoms": 0.5, "formation_energy_eV_per_atom": -0.15, "structure_is_by_analogy": true}, {"formula": "Ni", "share_of_atoms": 0.25}, {"formula": "Ru", "share_of_atoms": 0.25}], "energy_above_that_mixture_meV_per_atom": 83}, "notes_on_the_results": {"notes": ["The formation energy is relative to antiferromagnetic bcc Cr, ferromagnetic fcc Ni, hcp Ru and fcc Rh."]}, "run_times": {"relaxation_and_ground_state": ["The learned potential PET-OMat, first guess at the structure, which DFT may not use (4 atoms): 8 s on 4 vCPUs (AMD EPYC).", "r²SCAN single point (4 atoms, 200 k-points, spin-polarised): 34 s on 4 vCPUs (Intel Xeon).", "r²SCAN relaxation, 3 runs (spin-polarised): from 15 s (4 atoms, 4,056 k-points, 5 steps) to 20 s (8 atoms, 392 k-points, 6 steps) on 16 vCPUs, summing to 52 s.", "r²SCAN single point, 13 runs (light settings): from 12 s (4 atoms, 896 k-points) to 57 s (8 atoms, 448 k-points, spin-polarised) on 4 vCPUs (Intel Xeon), summing to 5.8 min.", "r²SCAN single point, 4 runs (spin-polarised): from 12 s (8 atoms, 432 k-points, light settings) to 25 s (8 atoms, 880 k-points) on 16 vCPUs (Intel Xeon), summing to 67 s.", "r²SCAN single point with band energies (4 atoms, 4,056 k-points, bands at 660 k-points, spin-polarised): 19 s on 16 vCPUs (Intel Xeon).", "Together these used 63 vCPU-minutes."]}}